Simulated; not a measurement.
{"conductor": "TiSi2 (C54)", "space_group": "Fddd", "boundary": "(131) twin boundary", "disorientation_deg": 67, "guest": "O as an interstitial", "series": ["The resistance that guests add to the (131) twin boundary of TiSi2 (C54)", "The resistance that O adds to conductors' grain boundaries"], "method": "Landauer transmission at zero bias between two semi-infinite perfect crystals, from plane-wave PAW DFT in our DFT code, in r²SCAN, PBEsol and LAK (the meta-GGA of Lebeda, Aschebrock and Kümmel), all on one structure. The junction's potential comes from a slab of 133 atoms, with about 15 Å or more of each crystal, k-points that span 38 Å or more, a Gaussian smearing of 0.1 eV and no search for lower electronic states. Each crystal's potential comes from a bulk run of its own. The plane waves fade out smoothly around 540 eV in r²SCAN, 510 eV in PBEsol and 570 eV in LAK. The conductance per area, G, is averaged over the electrons' energies at 300 K, with the atoms at rest, and is summed over 752 inequivalent k-points in r²SCAN, which the program refined. With G₁ and G₂ the perfect crystals' ballistic conductances, the specific resistance is 1/G − (1/G₁ + 1/G₂)/2, a formula that takes the arriving electrons' directions to be randomised. 1 fΩ m² is 10⁻¹⁵ Ω m². Those sizes and methods are of the cell with 2.74 guests per nm². The clean boundary has the same cutoffs, in its own repeat.", "structure_found_by": "The clean boundary is flat, ordered and at 0 K. 1,175 trials on interatomic potentials, ranked by the learned potential PET-MAD, proposed its forms, at the crystal's own composition. r²SCAN relaxed the best in a periodic bicrystal, whose boundaries are about 14 Å apart, and this is the lowest that ended soundly, or the simplest that ties with it. It was then set between two perfect crystals at r²SCAN's lattice, which were held at the offset of that bicrystal's grains, and r²SCAN relaxed the 21 Å between them again, in a slab with about 7 Å or more of each. At 1.37 guests per nm², a learned potential proposed the guest's sites, r²SCAN relaxed 6 of them, and the lowest sound one was taken. Each denser cell starts from that site in a smaller repeat, with no new search, so it needn't be the lowest form at its coverage, and whether it would form wasn't calculated. Every cell was relaxed as a bicrystal with guests at one of its two boundaries, whose grains could part and slide, and then between perfect crystals as the clean one was. The guests are an ordered array, and not a random one. The dilute guest had no moment over 0.1 μB, so no cell has spin.", "tests": "On 15 ordered grain boundaries in 11 conductors, 25 Å of each crystal in the slab changed the resistance by at most 0.5%. Relaxing a region about 10 Å thicker around each of those boundaries changed its resistance by at most 2%. As a second code, SIESTA with TBtrans repeated 200 of our smaller ordered boundaries in PBEsol, on the same structures and by the same formula. Of those, 95 had a guest, and 183 were drawn at random. It gave no result on 2 more. Our DFT code's whole resistance differed from SIESTA's by a median 1.3%, and by at most 20%. In seven null tests, in which the guest was the host's own atom in a shaken supercell, the resistance came within 1.5% of the clean boundary's, and our margin for a real change is twice that. Without the refined run, what the guests add in the main method moved by a median 0.2% of the clean boundary's resistance, and by at most 3%, in 51 cells of 19 cases. A null test at copper's coherent twin was then 3.6% off, so without that run the margin is 7% at a boundary that reflects under a tenth.", "lab_check": "We found no usable measurement of what a known amount of an impurity adds to a boundary's resistance. On elemental metals' clean boundaries this method missed its lab check, as in earlier studies, since real polycrystals resisted up to several times as much.", "the_dilute_site": {"about": "In r²SCAN, PBEsol and RPBE, on r²SCAN's structures, scaled to each method's lattice, at a fixed length and at 0 K. A negative energy favours the boundary over the guest's lowest such site in the bulk. In 20 tests, twice the area moved such an energy by about 0.04 eV on average (3 to 6% of the mean size), and by 0.2 eV at most. The lab check above isn't of these energies.", "sort": "an added atom", "distance_from_the_boundary's_plane_A": 0.38, "segregation_energy_eV": {"r²SCAN": -1.13, "PBEsol": -1.16, "RPBE": -1.07}}, "by_coverage": [{"guests_per_nm2": 1.37, "guests'_spacing_along_their_rows_and_between_those_A": [8.3, 8.8], "doubts": ["Some of these results are doubtful; see the notes after them."], "results": {"r²SCAN": {"specific_resistance_fOhm_m2": 1.79, "conductance_per_fOhm_m2": 0.2945, "perfect_crystal's_ballistic_conductance_per_fOhm_m2": 0.623, "percent_of_channels_reflected": 52.8, "program's_estimate_of_the_k_sum's_error_in_the_conductance_percent": 0.7}, "PBEsol": {"specific_resistance_fOhm_m2": 1.79, "conductance_per_fOhm_m2": 0.2947, "perfect_crystal's_ballistic_conductance_per_fOhm_m2": 0.623, "percent_of_channels_reflected": 52.7, "program's_estimate_of_the_k_sum's_error_in_the_conductance_percent": 0.7}, "LAK": {"specific_resistance_fOhm_m2": 1.77, "conductance_per_fOhm_m2": 0.2977, "perfect_crystal's_ballistic_conductance_per_fOhm_m2": 0.628, "percent_of_channels_reflected": 52.6, "program's_estimate_of_the_k_sum's_error_in_the_conductance_percent": 0.7}}, "clean_boundary's_specific_resistance_fOhm_m2": {"r²SCAN": 1.94, "PBEsol": 1.92, "LAK": 1.91}, "added_resistance_fOhm_m2": {"r²SCAN": -0.15, "PBEsol": -0.13, "LAK": -0.14}, "added_as_percent_of_the_clean": {"r²SCAN": -8, "PBEsol": -7, "LAK": -7}, "agreement": "All 3 methods with a value have it lower the resistance, by 7% to 8%.", "in_r²SCAN": {"guest's_neighbours_within_1.25_times_its_shortest_bonds_A": {"Si": [1.77, 1.81], "Ti": [2.06, 2.06]}, "widening_over_the_clean_boundary_A": 0.09, "grains'_slide_from_the_start_A": 0.07, "largest_change_in_a_distance_under_3.5_A_from_the_start_A": 0.06, "guest's_Bader_charge_e": -1.69}, "notes_on_the_results": {"doubts": ["In r²SCAN and PBEsol and LAK this cell or the clean one lacks the second, refined self-consistent run, so their difference is less sure."]}}, {"guests_per_nm2": 2.74, "guests'_spacing_along_their_rows_and_between_those_A": [4.9, 7.5], "doubts": ["Some of these results are doubtful; see the notes after them."], "results": {"r²SCAN": {"specific_resistance_fOhm_m2": 1.81, "conductance_per_fOhm_m2": 0.2928, "perfect_crystal's_ballistic_conductance_per_fOhm_m2": 0.624, "percent_of_channels_reflected": 53.1, "program's_estimate_of_the_k_sum's_error_in_the_conductance_percent": 0.7}, "PBEsol": {"specific_resistance_fOhm_m2": 1.79, "conductance_per_fOhm_m2": 0.2945, "perfect_crystal's_ballistic_conductance_per_fOhm_m2": 0.623, "percent_of_channels_reflected": 52.7, "program's_estimate_of_the_k_sum's_error_in_the_conductance_percent": 0.7}, "LAK": {"specific_resistance_fOhm_m2": 1.79, "conductance_per_fOhm_m2": 0.2959, "perfect_crystal's_ballistic_conductance_per_fOhm_m2": 0.628, "percent_of_channels_reflected": 52.9, "program's_estimate_of_the_k_sum's_error_in_the_conductance_percent": 0.7}}, "clean_boundary's_specific_resistance_fOhm_m2": {"r²SCAN": 1.94, "PBEsol": 1.92, "LAK": 1.91}, "added_resistance_fOhm_m2": {"r²SCAN": -0.13, "PBEsol": -0.13, "LAK": -0.12}, "added_as_percent_of_the_clean": {"r²SCAN": -7, "PBEsol": -7, "LAK": -6}, "agreement": "All 3 methods with a value have it lower the resistance, by 6% to 7%.", "in_r²SCAN": {"guest's_neighbours_within_1.25_times_its_shortest_bonds_A": {"Si": [1.78, 1.81], "Ti": [2.07, 2.08]}, "widening_over_the_clean_boundary_A": 0.15, "grains'_slide_from_the_start_A": 0.15, "largest_change_in_a_distance_under_3.5_A_from_the_start_A": 0.14, "guest's_Bader_charge_e": -1.7}, "notes_on_the_results": {"doubts": ["In r²SCAN and PBEsol and LAK this cell or the clean one lacks the second, refined self-consistent run, so their difference is less sure."]}}], "the_boundary": {"about": "In r²SCAN, for the clean boundary in the periodic bicrystal. A bond joins unlike atoms within 3.47 Å. An atom is disturbed if its neighbours lie, as a root mean square, over a tenth of the shortest bond from their places in either grain.", "lattice_constants_A": [4.779, 8.228, 8.521], "energy_J_m2": 0.543, "excess_volume_A3_per_A2": -0.03, "repeat's_area_A2": 36.6, "the_boundary's_plane_is": "no mirror or glide plane", "disturbed_atoms_per_nm2": 32.8, "net_bonds_missing_per_nm2": 2.7, "shortest_distances_A": {"bicrystal": {"Si–Si": 2.42, "Si–Ti": 2.49, "Ti–Ti": 3.11}, "bulk": {"Si–Si": 2.52, "Si–Ti": 2.55, "Ti–Ti": 3.19}}}, "structure_at_2.74_guests_per_nm2": {"guest's_place_among_the_atoms_between_counted_from_0": 27, "repeat_in_the_plane_A": [[4.885, 0.0, 0.0], [1.3787, 7.4844, 0.0]], "lower_crystal": {"fills_the_heights_below_A": 2.973, "vectors_A": [[-4.885, 0.0, 0.0], [-1.3787, -7.4844, 0.0], [-2.5475, -3.482, 2.2912]], "atoms_A": [["Ti", 2.495, 3.422, 12.424], ["Ti", 3.769, 4.032, 9.56], ["Si", 5.043, 3.908, 5.579], ["Si", 5.043, 5.378, 7.813], ["Si", 3.769, 2.506, 7.24], ["Si", 3.769, 5.559, 11.88]]}, "atoms_between_A": [["Si", 3.874, 4.859, 3.237], ["Ti", 5.044, 2.385, 3.263], ["Si", 2.704, 7.389, 3.294], ["Si", 1.43, 5.995, 4.953], ["Ti", 2.6, 3.513, 4.983], ["Si", 3.769, 1.037, 5.011], ["Si", 1.326, 1.373, 5.519], ["Ti", 3.869, 6.384, 5.551], ["Si", 5.044, 3.909, 5.576], ["Si", 3.764, 2.503, 7.219], ["Ti", 0.06, 0.029, 7.278], ["Si", 2.598, 5.04, 7.306], ["Si", 5.043, 5.387, 7.812], ["Ti", 1.314, 2.901, 7.848], ["Si", 2.502, 0.414, 7.868], ["Ti", 3.778, 4.031, 9.538], ["Si", 2.628, 6.515, 9.537], ["Si", 4.898, 1.543, 9.574], ["Si", 2.426, 1.923, 10.024], ["Si", 1.346, 4.444, 10.131], ["Ti", 5.063, 6.879, 10.23], ["Si", 4.948, 3.214, 11.79], ["Ti", 1.334, 0.549, 11.889], ["Si", 3.75, 1.188, 12.087], ["Si", 3.764, 5.585, 12.09], ["Si", 1.35, 5.706, 12.353], ["Ti", 2.483, 3.374, 12.453], ["O", 4.869, 0.889, 13.434], ["Ti", 4.885, 4.418, 14.215], ["Si", 1.077, 2.05, 14.28], ["Si", 3.631, 6.769, 14.32], ["Ti", 3.478, 1.449, 14.865], ["Si", 6.069, 6.458, 14.969], ["Si", 2.487, 3.996, 14.984], ["Ti", 1.136, 0.369, 16.542], ["Si", 3.701, 5.391, 16.552], ["Si", 4.819, 2.826, 16.587], ["Si", 2.397, 2.518, 17.104], ["Ti", 1.252, 4.942, 17.144], ["Si", 4.966, 7.455, 17.196], ["Si", 4.853, 1.36, 18.845], ["Ti", 3.676, 3.826, 18.871], ["Si", 2.504, 6.305, 18.902], ["Si", 4.949, 5.964, 19.413], ["Ti", 2.41, 0.957, 19.433], ["Si", 1.237, 3.436, 19.468], ["Si", 2.509, 4.835, 21.123], ["Ti", 6.223, 7.312, 21.153], ["Si", 3.677, 2.301, 21.189], ["Si", 1.234, 1.962, 21.7], ["Ti", 4.949, 4.438, 21.723], ["Si", 3.781, 6.916, 21.759], ["Si", 3.676, 0.831, 23.416], ["Ti", 2.51, 3.311, 23.446], ["Si", 1.339, 5.785, 23.47]], "upper_crystal": {"fills_the_heights_above_A": 23.734, "vectors_A": [[4.885, 0.0, 0.0], [1.3787, 7.4844, 0.0], [2.5475, 3.482, 2.2912]], "atoms_A": [["Ti", 3.782, 3.918, 26.311], ["Ti", 2.509, 3.308, 23.447], ["Si", 1.235, 3.433, 19.466], ["Si", 1.235, 1.963, 21.7], ["Si", 2.509, 4.834, 21.128], ["Si", 2.509, 1.782, 25.767]]}}, "run_times": ["r²SCAN relaxation between two leads, in our DFT code (90 atoms): 16 s on one H200.", "r²SCAN relaxation of a bicrystal and its third vector, in our DFT code, 2 runs (144 to 145 atoms): 180 to 249 s each on 32 vCPUs (AMD EPYC 9755, Intel Xeon).", "r²SCAN relaxation between two leads, in our DFT code, 2 runs (91 to 181 atoms): 92 to 198 s each on 32 vCPUs (AMD EPYC).", "r²SCAN transmission in our DFT code, 3 runs (132 to 265 atoms): 1,779 to 3,464 s each on 32 vCPUs (AMD EPYC, Intel Xeon).", "PBEsol transmission in our DFT code, 3 runs (132 to 265 atoms): 2,051 to 7,152 s each on 32 vCPUs (AMD EPYC 9755).", "LAK transmission in our DFT code, 3 runs (132 to 265 atoms): 2,499 to 5,107 s each on 32 vCPUs (AMD EPYC, AMD EPYC 9755, Intel Xeon).", "r²SCAN relaxation of a bicrystal and its third vector, in our DFT code, 2 runs (72 to 73 atoms): 84 to 217 s each on 16 vCPUs (AMD EPYC, Intel Xeon Platinum 8259CL)."]}